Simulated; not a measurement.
{"formula": "CsTl2AsO4", "space_group": "Imm2", "property": "Bader charges", "method": {"name": "r²SCAN, with Bader's analysis of the density", "program": "our DFT code", "known_error": "In our tests on over 100 crystals, our DFT code's and VASP's mean charges of an element differed by 0.01 e in the median, and by about 0.3 e at most, in perchlorates, where our DFT code's match a calculation with all the electrons."}, "notes": ["A Bader charge is not an oxidation state: in a salt it's usually smaller, and in an alloy it also counts how the atoms share the space.", "Our own script averages the atoms' charges, and gives any maximum of the density on a bond between two like atoms of a non-metal or metalloid to those atoms.", "The values leave out spin–orbit coupling.", "The remaining notes are on the crystal's structure and ground state.", "The gap in r²SCAN is typically 20 to 30% too narrow, by our tests.", "With spin–orbit coupling a gap in r²SCAN is usually too narrow, so it needn't be nearer the real one than the gap without."], "structure": {"cell": {"a": 5.912, "b": 8.623, "c": 6.758}, "sites": [["Cs", "2a", 0, 0, 0], ["Tl", "4d", 0, 0.2238, 0.4979], ["As", "2b", 0, 0.5, 0.0185], ["O", "4c", 0.2604, 0, 0.3779], ["O", "4d", 0, 0.3358, 0.1567]], "relaxed_in": "r²SCAN", "starting_structure": "a calculated one, made by putting other elements into a structure from the Materials Project or the Crystallography Open Database and relaxing it with the learned potential PET-OMat"}, "values": {"mean_charges_e": {"Cs": 0.86, "Tl": 0.73, "As": 2.76, "O": -1.27}, "mean_basin_volumes_Å3": {"Cs": 35.0, "Tl": 30.7, "As": 8.2, "O": 16.9}}, "ground_state": {"method": "r²SCAN", "program": "our DFT code", "energy_above_hull_meV_per_atom": 29, "magnetic_order": "none"}, "run_times": {"this_property": ["Our DFT code, r²SCAN single point with Bader charges (8 atoms, 288 k-points): 17 s on 4 vCPUs (Intel Xeon)."]}}